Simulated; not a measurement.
{"material": "Fd-3m LiZn(100) on Pm-3m ZrRh₃(100)", "family": "joints between two conductors", "design": {"substrate": "ZrRh3", "film": "LiZn", "fit": 1}, "method": "One abrupt interface between two stoichiometric slabs in vacuum, at 0 K, with the film strained to the substrate. Each crystal was relaxed beforehand in r²SCAN+rVV10 in VASP. The learned potential PET-MAD ranked its faces and endings, and with D3 chose the arrangement, and but for a ferromagnet set the film's thinning and inner displacements and each slab's far face, which DFT holds as they are. r²SCAN+rVV10 in our DFT code (PAW, 480 eV, dipole correction) relaxed up to 6 Å on each side of the interface, and the same atoms of each slab alone, for up to three pairs of endings. The values are those of the pair with the highest work of separation less what its two cuts cost in the potential.", "check_against_measurements": {"summary": "The works were compared with published values for 30 pairs. The 6 pairs of solid elements, whose values rest on estimated surface energies, were 0.27 J/m² off (root mean square), but the 24 of a metal on a carbide, nitride or boride, mostly measured as liquid drops and then raised by 28% (the median by which the solid metals' calculated surface energies exceed their liquids' measured surface tensions), were 1.3 J/m² too high on average, and their differences hardly beat predicting none (1.15 against 1.26 J/m²). The work functions of 41 faces, nearly all of elements, were 0.31 eV off, and 0.11 eV too low on average. Works between other compounds, and the distance, are unchecked. About a fifth of the library was added after this comparison: most of its magnets, ordered alloys and semimetals, every crystal of over 24 atoms, and those with Pr, Nd or a noble gas.", "properties": {"work of separation": {"bar": "missed, with an error in a change of 1.18 J/m², against a bar of 0.45 and 1.44 for predicting no change", "least_change_taken_as_resolved": "1.45 J/m²"}, "contact potential": {"bar": "missed, with an error in a change of 0.41 eV, against a bar of 0.30 and 0.82 for predicting no change", "least_change_taken_as_resolved": "0.45 eV"}}}, "known_limit": "Where a line on other endings gives only their values, their warnings weren't printed. Such an ending may have a field, charge in its bands, next to no gap or rearranged atoms, as about half of those in a test of junctions did.", "warnings": ["Nothing tests whether the two crystals would react, or whether this interface could be grown. Other faces, endings or oxygen contents can give very different values."], "caution": "Some of these results are doubtful; see the notes after them.", "substrate": {"formula": "ZrRh3", "space_group": "Pm-3m", "lattice_lengths_A": [3.922, 3.922, 3.922], "face": "(100)", "cells_in_the_ending": 1, "outer_planes_before_relaxing": "Rh₂, ZrRh at 2.0 Å", "bare_work_function_eV": 4.78}, "film": {"formula": "LiZn", "space_group": "Fd-3m", "lattice_lengths_A": [6.076, 6.076, 6.076], "face": "(100)", "cells_in_the_ending": 1, "outer_planes_before_relaxing": "LiZn, LiZn at 1.5 Å", "bare_work_function_eV": 3.36}, "fit": "4 cells of LiZn(100) on 5 of ZrRh₃(100), with [01-1] along [012], in 76.9 Å² and 124 atoms; the film is strained by +2.1% and +2.1% in the plane and −2.3% along its normal", "values": {"work_of_separation_J_per_m2": 3.32, "shortest_distance_across_A": 2.48, "contact_potential_eV": -1.42}, "standard_errors": {}, "definitions": {"work_of_separation_J_per_m2": "The energy to part the interface into two relaxed slabs, with the film still strained.", "shortest_distance_across_A": "The shortest distance between an atom of the substrate and one of the film.", "contact_potential_eV": "The film's work function less the substrate's, on the bare faces that join."}, "search": ["the learned potential PET-MAD, with D3's dispersion, relaxed 32 placings of 2 pairs of endings, and has a work of separation of 3.65 J/m² for this one", "ZrRh₃ ends, before relaxing and in one cell of its face, in Rh₂, ZrRh at 2.0 Å", "LiZn ends, before relaxing and in one cell of its face, in LiZn, LiZn at 1.5 Å"], "other_endings": ["in the same DFT with ZrRh₃ ending in ZrRh, Rh₂ at 2.0 Å, which ranks 0.79 J/m² behind: contact potential −1.19 eV and work of separation 2.54 J/m²"], "bonding": "shortest distance across 2.48 Å (Li–Rh, the film's atom first); contacts within 1.17 times their covalent radii and 0.7 Å of both atoms' shortest: Li–Rh 20.8 per nm² at 2.48–2.80 Å, Zn–Rh 31.2 per nm² at 2.52–2.60 Å", "structure": {"cell_A": [[3.922, 7.844, 0.0], [-7.844, 3.922, 0.0], [0.0, 0.0, 35.84]], "symbols": "Zr Rh Rh Rh Zr Rh Rh Rh Zr Rh Rh Rh Zr Rh Rh Rh Zr Rh Rh Rh Zr Rh Rh Rh Zr Rh Rh Rh Zr Rh Rh Rh Zr Rh Rh Rh Zr Rh Rh Rh Zr Rh Rh Rh Zr Rh Rh Rh Zr Rh Rh Rh Zr Rh Rh Rh Zr Rh Rh Rh Li Zn Li Zn Li Zn Li Zn Li Zn Li Zn Li Zn Li Zn Li Zn Li Zn Li Zn Li Zn Li Zn Li Zn Li Zn Li Zn Li Zn Li Zn Li Zn Li Zn Li Zn Li Zn Li Zn Li Zn Li Zn Li Zn Li Zn Li Zn Li Zn Li Zn Li Zn Li Zn", "substrate_atoms": 60, "positions_from_the_learned_potential_A": [[-3.92, 3.92, 7.01], [-1.96, 5.88, 6.93], [-3.92, 5.88, 8.85], [-1.96, 3.92, 8.85], [-3.92, 3.92, 10.83], [-1.96, 5.88, 10.82], [-3.92, 5.88, 12.76], [-1.96, 3.92, 12.76], [-3.91, 3.93, 14.71], [-1.96, 5.89, 14.73], [-3.92, 5.87, 16.66], [-1.94, 3.91, 16.62], [-3.92, 7.84, 7.01], [-1.96, 9.8, 6.93], [-3.92, 9.8, 8.85], [-1.96, 7.84, 8.85], [-3.92, 7.84, 10.83], [-1.96, 9.81, 10.82], [-3.92, 9.8, 12.76], [-1.96, 7.84, 12.76], [-3.93, 7.84, 14.72], [-1.95, 9.81, 14.73], [-3.89, 9.82, 16.63], [-1.96, 7.88, 16.66], [-3.92, 11.76, 7.01], [-5.88, 5.88, 6.93], [-0.0, 1.96, 8.85], [-5.88, 3.92, 8.85], [3.92, 7.84, 10.83], [-5.88, 5.88, 10.82], [-0.0, 1.96, 12.76], [-5.88, 3.92, 12.76], [3.91, 7.85, 14.71], [-5.89, 5.89, 14.73], [-0.02, 1.95, 16.65], [-5.88, 3.91, 16.64], [0.0, 3.92, 7.01], [1.96, 5.88, 6.93], [-0.0, 5.88, 8.85], [1.96, 3.92, 8.85], [-0.0, 3.92, 10.83], [1.96, 5.88, 10.82], [0.0, 5.88, 12.76], [1.96, 3.92, 12.76], [0.01, 3.93, 14.72], [1.97, 5.89, 14.73], [-0.0, 5.91, 16.64], [1.96, 3.93, 16.64], [0.0, 7.84, 7.01], [-1.96, 1.96, 6.93], [-0.0, 9.8, 8.85], [1.96, 7.84, 8.85], [-0.0, 7.84, 10.83], [-1.96, 1.96, 10.82], [-3.92, 1.96, 12.76], [1.96, 7.84, 12.76], [-0.0, 7.84, 14.71], [-1.97, 1.96, 14.74], [-3.93, 1.97, 16.65], [1.95, 7.85, 16.68], [-1.49, 6.35, 28.91], [-2.47, 9.29, 28.47], [-0.51, 8.31, 27.13], [-3.45, 7.33, 27.24], [-2.47, 9.29, 25.66], [-1.49, 6.35, 25.76], [-3.45, 7.33, 24.27], [-0.51, 8.31, 24.26], [-1.56, 6.19, 22.67], [-2.47, 9.34, 22.71], [-0.35, 8.22, 21.66], [-3.73, 7.45, 21.62], [-1.93, 7.76, 19.95], [-1.95, 5.84, 18.31], [-3.91, 7.85, 18.21], [-0.04, 7.86, 18.31], [-3.45, 2.43, 28.91], [-4.44, 5.37, 28.47], [-2.47, 4.39, 27.13], [-5.41, 3.41, 27.24], [-4.43, 5.37, 25.66], [-3.45, 2.43, 25.76], [-5.41, 3.41, 24.27], [-2.47, 4.39, 24.26], [-3.61, 2.62, 22.81], [-4.27, 5.25, 22.76], [-2.05, 4.17, 20.62], [-5.47, 3.47, 21.13], [-4.17, 5.62, 20.03], [-3.72, 2.09, 19.99], [-1.95, 9.96, 18.47], [-3.89, 3.91, 18.29], [-5.41, 8.31, 28.91], [1.45, 7.33, 28.47], [-4.43, 10.28, 27.13], [0.47, 5.37, 27.24], [1.45, 7.33, 25.66], [-5.41, 8.31, 25.76], [0.47, 5.37, 24.27], [-4.43, 10.27, 24.26], [2.24, 4.61, 22.76], [1.6, 7.24, 22.75], [-4.09, 10.02, 20.63], [0.44, 5.52, 20.99], [1.76, 7.67, 20.0], [-5.71, 7.89, 19.95], [0.02, 4.04, 18.33], [1.98, 5.86, 18.32], [-7.38, 4.39, 28.91], [-0.51, 3.41, 28.47], [-6.39, 6.35, 27.13], [-1.49, 1.45, 27.24], [-0.51, 3.41, 25.66], [-7.37, 4.39, 25.76], [-1.49, 1.45, 24.27], [-6.39, 6.35, 24.26], [-7.48, 4.24, 22.69], [-0.48, 3.48, 22.7], [-6.22, 6.24, 21.68], [-1.75, 1.61, 21.61], [0.07, 1.87, 19.95], [-3.92, 11.72, 18.31], [-1.94, 1.97, 18.29], [-5.92, 5.88, 18.29]], "relaxed_positions_A": [[-3.92, 3.92, 7.01], [-1.96, 5.88, 6.93], [-3.92, 5.88, 8.85], [-1.96, 3.92, 8.85], [-3.92, 3.92, 10.83], [-1.96, 5.88, 10.82], [-3.92, 5.88, 12.77], [-1.96, 3.93, 12.77], [-3.92, 3.93, 14.73], [-1.96, 5.89, 14.74], [-3.93, 5.87, 16.66], [-1.92, 3.91, 16.61], [-3.92, 7.84, 7.01], [-1.96, 9.8, 6.93], [-3.92, 9.8, 8.85], [-1.96, 7.84, 8.85], [-3.92, 7.84, 10.83], [-1.96, 9.81, 10.82], [-3.92, 9.81, 12.78], [-1.97, 7.84, 12.77], [-3.93, 7.84, 14.74], [-1.96, 9.8, 14.71], [-3.88, 9.82, 16.62], [-1.97, 7.89, 16.66], [-3.92, 11.76, 7.01], [-5.88, 5.88, 6.93], [-0.0, 1.96, 8.85], [-5.88, 3.92, 8.85], [3.92, 7.84, 10.83], [-5.88, 5.88, 10.82], [-0.0, 1.96, 12.78], [-5.88, 3.93, 12.77], [3.92, 7.85, 14.73], [-5.88, 5.89, 14.73], [-0.04, 1.96, 16.66], [-5.89, 3.9, 16.64], [0.0, 3.92, 7.01], [1.96, 5.88, 6.93], [-0.0, 5.88, 8.85], [1.96, 3.92, 8.85], [-0.0, 3.92, 10.83], [1.96, 5.88, 10.82], [0.0, 5.89, 12.77], [1.96, 3.92, 12.77], [0.01, 3.93, 14.73], [1.96, 5.88, 14.73], [0.01, 5.9, 16.64], [1.96, 3.92, 16.64], [0.0, 7.84, 7.01], [-1.96, 1.96, 6.93], [-0.0, 9.8, 8.85], [1.96, 7.84, 8.85], [-0.0, 7.84, 10.83], [-1.96, 1.96, 10.82], [-3.92, 1.96, 12.77], [1.96, 7.84, 12.77], [-0.0, 7.84, 14.73], [-1.96, 1.96, 14.73], [-3.95, 1.98, 16.64], [1.94, 7.86, 16.66], [-1.5, 6.35, 29.04], [-2.48, 9.29, 28.59], [-0.51, 8.31, 27.26], [-3.46, 7.33, 27.37], [-2.47, 9.29, 25.79], [-1.49, 6.35, 25.89], [-3.45, 7.33, 24.4], [-0.51, 8.31, 24.39], [-1.56, 6.19, 22.79], [-2.47, 9.32, 22.86], [-0.36, 8.26, 21.77], [-3.71, 7.43, 21.68], [-1.89, 7.71, 20.0], [-1.96, 5.85, 18.26], [-3.9, 7.84, 18.22], [-0.04, 7.87, 18.28], [-3.46, 2.43, 29.04], [-4.44, 5.37, 28.59], [-2.48, 4.39, 27.26], [-5.42, 3.41, 27.37], [-4.44, 5.37, 25.79], [-3.45, 2.43, 25.89], [-5.41, 3.4, 24.4], [-2.47, 4.39, 24.39], [-3.58, 2.61, 22.94], [-4.29, 5.25, 22.86], [-2.11, 4.18, 20.83], [-5.44, 3.46, 21.29], [-4.19, 5.6, 20.08], [-3.71, 2.1, 20.05], [-1.96, 9.97, 18.52], [-3.86, 3.91, 18.27], [-5.42, 8.31, 29.04], [1.44, 7.33, 28.59], [-4.44, 10.27, 27.26], [0.47, 5.37, 27.37], [1.45, 7.33, 25.79], [-5.41, 8.31, 25.89], [0.47, 5.37, 24.4], [-4.43, 10.27, 24.39], [2.29, 4.57, 22.91], [1.6, 7.22, 22.85], [-4.14, 10.04, 20.83], [0.48, 5.44, 21.18], [1.71, 7.62, 20.07], [-5.7, 7.9, 19.97], [0.01, 4.05, 18.36], [2.01, 5.87, 18.29], [-7.38, 4.39, 29.04], [-0.52, 3.41, 28.59], [-6.4, 6.35, 27.26], [-1.5, 1.45, 27.37], [-0.51, 3.41, 25.79], [-7.38, 4.39, 25.89], [-1.49, 1.44, 24.4], [-6.4, 6.35, 24.39], [-7.48, 4.24, 22.82], [-0.48, 3.44, 22.87], [-6.24, 6.26, 21.77], [-1.74, 1.58, 21.69], [0.07, 1.88, 20.0], [-3.94, 11.73, 18.29], [-1.96, 1.96, 18.3], [-5.92, 5.88, 18.27]], "largest_force_eV_per_A": 0.031}, "notes_on_the_results": {"warnings": ["The interface has rearranged, moving an atom of Zn in LiZn by 1.8 Å. The work includes that, and another search could end elsewhere."]}, "run_times": ["structure search with the learned potential PET-MAD and D3 (124 atoms): 283 s on 16 vCPUs (AMD EPYC).", "r²SCAN+rVV10 relaxation of a slab in our DFT code, 5 runs (60 to 124 atoms): 29 to 585 s each on 16 vCPUs (AMD EPYC, Intel Xeon).", "r²SCAN+rVV10 single point of a slab in our DFT code, 5 runs (60 to 124 atoms): 40 to 193 s each on 16 vCPUs (AMD EPYC, Intel Xeon)."]}